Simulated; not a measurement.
{"formula": "PbCdIn2Br6", "space_group": "P4mm", "property": "relaxed structure and formation energy", "method": {"name": "r²SCAN+rVV10", "program": "dft"}, "notes": ["A learned potential took the relaxation's first steps, and DFT finished it. No distortion of lower symmetry was looked for, except any that an order of spins or orbitals brings, so the crystal may be unstable against one.", "The values with spin–orbit coupling rest on a further run, with no atom moved. All the others leave it out. In our tests on four compounds of Pb, formation energies lay 0.12 eV per atom below measured enthalpies on average without the coupling, and 0.03 below with it.", "The hull is built from a list of measured and predicted phases of these elements, in the same method. Most of those were relaxed by a learned potential and then loosely by DFT, which in a few left the potential's cell as it was.", "Without spin–orbit coupling, which lowers free atoms of Tl, Pb, Bi and Po, the cohesive energy is too high.", "A label such as Br1 counts that element's sites, in the structure's order.", "Our list of phases has no other structure of this formula, so none was compared.", "Without spin–orbit coupling, the gap in r²SCAN+rVV10 of a halide of Tl or Pb is typically about 10% too narrow.", "With spin–orbit coupling a gap in r²SCAN+rVV10 is usually too narrow, so it needn't be nearer the real one than the gap without."], "values": {"formation_energy_eV_per_atom": -0.827, "energy_above_hull_meV_per_atom": 105, "cohesive_energy_eV_per_atom": 2.69, "band_gap_eV": 2.61, "gap_is_direct": false, "least_direct_gap_eV": 2.94, "density_g_per_cm3": 4.69, "volume_Å3_per_atom": 36.41, "magnetic_order": "none", "formation_energy_with_spin_orbit_eV_per_atom": -0.794, "band_gap_with_spin_orbit_eV": 2.2, "least_direct_gap_with_spin_orbit_eV": 2.51, "dimensions_of_bonding": 3, "is_polar": true, "nearest_neighbours_Å": {"Cd–Br": 2.56, "Pb–Br": 2.85, "In–Br": 3.31}, "neighbours": {"Pb": "6 Br (1 at 2.85, 4 at 2.96 and 1 at 3.18 Å) [PbBr₆ octahedron, uneven bonds, angles 76 to 104°]", "Cd": "5 Br (1 at 2.56 and 4 at 2.73 Å) [CdBr₅ square pyramid; 1 more Br at 3.48 Å]", "In": "8 Br (4 at 3.31, 2 at 3.94 and 2 at 3.98 Å)", "Br1": "2 Pb at 2.85 and 3.18 Å (180° apart) and 4 In at 3.94 Å", "Br2": "1 Cd at 2.56 Å", "Br3": "1 Cd at 2.73 Å, 1 Pb at 2.96 Å and 2 In at 3.31 Å"}, "lowest_mixture_of_other_formulas": [{"formula": "CdInBr3", "space_group": "Pnma", "share_of_atoms": 0.5, "formation_energy_eV_per_atom": -0.927, "structure_is_from": "the Materials Project"}, {"formula": "Pb2InBr5", "space_group": "P2_1/c", "share_of_atoms": 0.4, "formation_energy_eV_per_atom": -0.985, "structure_is_by_analogy": true}, {"formula": "InBr", "space_group": "Cmcm", "share_of_atoms": 0.1, "formation_energy_eV_per_atom": -0.741, "structure_is_from": "the Materials Project"}], "energy_above_that_mixture_meV_per_atom": 105}, "structure": {"cell": {"a": 7.766, "c": 6.037}, "sites": [["Pb", "1a", 0, 0, 0], ["Cd", "1b", 0.5, 0.5, 0.0137], ["In", "2c", 0.5, 0, 0.5806], ["Br", "1a", 0, 0, 0.4725], ["Br", "1b", 0.5, 0.5, 0.4379], ["Br", "4d", 0.2618, 0.2618, 0.8855]], "relaxed_in": "r²SCAN+rVV10", "before_relaxation": {"source": "a calculated one from the Alexandria database", "space_group": "P4mm", "cell": {"a": 7.806, "c": 6.496}, "sites": [["Pb", "1a", 0, 0, 0], ["Cd", "1b", 0.5, 0.5, 0.0117], ["In", "2c", 0.5, 0, 0.5825], ["Br", "1a", 0, 0, 0.4345], ["Br", "1b", 0.5, 0.5, 0.4066], ["Br", "4d", 0.262, 0.262, 0.8661]]}}, "notes_on_the_results": {"notes": ["Through its 6 Br, Pb shares faces with 4 In, and corners with 2 Pb (Pb–Br–Pb 180°), 4 Cd and 4 In. Through its 5 Br, Cd shares edges with 4 In, and corners with 4 Pb and 4 In. Through its 8 Br, In shares faces with 2 Pb and 4 In, edges with 2 Cd, and corners with 2 Pb, 2 Cd and 4 In.", "The crystal's strongest bonds, judged by their lengths, formed layers before its relaxation, and now form a three-dimensional network. A bond that joins them, Pb–Br, has shortened from 3.67 to 3.18 Å.", "The formation energy is relative to fcc Pb, hcp Cd, fcc In and solid Br₂.", "No moments survive from a start with parallel spins.", "The band gap is indirect, from A to X. The least direct gap lies at X."], "on_the_method": {"known_error": "On compounds with a large volume per atom in our tests, it missed measured formation enthalpies by 0.06 eV per atom and volumes by 1.7% on average. Its competing phases and elements may have used any of our builds. Put on one zero, their energies agreed within 0.13 meV per atom in nine of ten, but about one magnetic run in fifty ended in another state."}}, "run_times": {"relaxation_and_ground_state": ["The learned potential PET-MAD, first guess at the structure, which DFT may not use (10 atoms): 16 s on 4 vCPUs (AMD EPYC).", "r²SCAN+rVV10 single point, 2 runs (10 atoms): 4 s (16 k-points) and 8 s (36 k-points, spin-polarised) on 4 vCPUs (AMD EPYC).", "r²SCAN+rVV10 relaxation (10 atoms, 36 k-points, 7 steps): 12 s on 4 vCPUs (AMD EPYC).", "r²SCAN+rVV10 relaxation (10 atoms, 108 k-points, 4 steps): 12 s on 16 vCPUs (Intel Xeon).", "r²SCAN+rVV10 single point with band energies, 2 runs (10 atoms, 36 k-points): 7 s (bands at 19 k-points) and 8 s (bands at 37 k-points) on 4 vCPUs (AMD EPYC).", "r²SCAN+rVV10+SOC single point with band energies, 2 runs (10 atoms, 16 k-points): 10 s (with a search for the band edges over many further k-points) and 13 s (bands at 11 k-points) on 16 vCPUs (Intel Xeon).", "Together these used 13 vCPU-minutes."]}}